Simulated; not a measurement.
{"property": "core-level binding energies and their shifts (XPS)", "surface": "hydroxylated monoclinic HfO₂(-111), with 2.3 terminal OH and 2.3 bridging OH per nm²", "species": "CF3COOH (trifluoroacetic acid), adsorbed whole. 2 of its O are each bonded to 1 Hf of the surface; 1 of its C is bonded to 1 O of the surface. It donates 1 hydrogen bond. Within the slab 1 Hf–O bond opened.", "structure_from": "r²SCAN+rVV10 in our DFT code relaxed it, after a search with a learned potential. It's the lowest structure found in which the adsorbate stays whole, but the search also met a lower product of a reaction. In that functional it lies at -1.92 eV from the clean slab and the free adsorbate.", "series": ["Core levels after adsorption of the carboxylic acids, RCOOH, on hydroxylated monoclinic HfO₂(-111), with 2.3 terminal OH and 2.3 bridging OH per nm², changing the group R", "Core levels after adsorption of CF3COOH on hydroxylated crystalline oxides, changing the oxide", "Core levels after adsorption of CF3COOH on the metals, nitrides and oxides that meet in selective deposition, changing the surface", "Core levels after adsorption of CF3COOH on monoclinic HfO₂(-111), changing how the surface is ended"], "slab": "The slab was cut from the bulk crystal, with 3 trilayers, of which the lowest is held. Water was split on it, at places that were sought with the learned potential PET-MAD and ranked in r²SCAN+rVV10. Its back has the same ending, which is held too. Here its cell has 13 H, 80 O, 36 Hf, 2 C and 3 F in all, on 1.31 nm², which makes 0.76 of the added species per nm². A terminal OH can lean over to bridge two Hf at almost no change of energy, so an adsorbate can move it. On the like face of ZrO₂ every OH is bridging.", "definition": "A binding energy is the energy that takes one electron out of that atom's core shell, with the other electrons relaxed and the nuclei held, as in the main line of an X-ray photoelectron spectrum (XPS). It counts from the clean face's vacuum level, with the substrate's own lines held where they are on the clean face, as spectra are aligned in practice. A measured spectrum counts from the sample's Fermi level, and so lies several eV lower, so it's the distances between the lines here, the substrate's included, that compare with one. A shift is this line less the other, so that a positive one is a higher binding energy. Its initial-state part is the change in the depth of the shell's Kohn–Sham level without a hole, and its final-state part is the rest, which is negative where the hole is better screened. Satellites, multiplets and vibrations are left out.", "method": "Plane-wave PAW DFT in VASP 6.6.1, in r²SCAN, HSE06 and PBEsol, all on that one structure, with a cutoff of 450 eV, real-space projectors, Gaussian smearing of 0.05 eV, the Γ point, and the Coulomb kernel cut off across the vacuum. The PAW files are H, O, Hf_sv_GW, C and F. Each energy is the difference of two self-consistent total energies, with and without the hole (ΔSCF). The hole is spherical and has no spin, and the rest of the core is frozen. The runs have no spin. The electron leaves the slab. Our own classical correction turns the thin slab, with a hole in every cell, into a thick solid with one hole. It treats the hole as a charge in a layered dielectric (after Komsa and Pasquarello, Phys. Rev. Lett. 110, 095505, 2013), whose permittivity is the slab's own answer to a field in r²SCAN. With a hole the bands' fillings are held, with few or no empty bands, so VASP's warnings of too few bands and of their order are expected. The energy is minimised until a step gains under 3 meV, or for at most 16 steps (twice, if those still gain over 30), in PBEsol from the ground state's orbitals, and then in each other functional from the last one's. That aims at the state which grows out of the ground state, though where the hole pulls an empty level down, electrons can drift into it. Charges are Bader's, from critic2, and count the hole's own. They're only a rough guide to a shift, since a hole makes its atom's basin swell, and the border between two atoms of one element moves easily. So a species' gain of Bader electrons overstates what the hole draws from the slab, most of all where its atom is bonded to the surface. A bond here is a distance within about 0.4 Å of the sum of two covalent radii.", "scale": "The calculation gives only differences, so each functional is made to match one measured line of each element, which no shift depends on: O 1s at 539.9 eV in H2O gas (as given by Ozaki et al., 2016); C 1s at 290.84 eV in CH4 gas (as given by Wang and Chong, 2025); F 1s at 694.31 eV in HF gas (as given by Beach, 1985); Hf 4f7/2 at 14.2 eV from the Fermi level in hafnium (as given by the X-Ray Data Booklet), with HSE06 made to match r²SCAN on HfCl4 gas instead. ", "known_errors": "Our lab check was on OH, water and small molecules on oxides, half of them on TiO₂. r²SCAN missed 14 measured shifts between two lines of one element in one sample by 0.30 eV on average, or 11% of their mean size (HSE06 by 0.31 eV and PBEsol by 0.29 eV), and by 1.1 at most, and had the right sign in 14 of the 14 of 0.2 eV or more. It missed 4 distances between lines of unlike elements by 0.34 eV on average, or 0.16% (HSE06 by 0.26 eV and PBEsol by 0.53 eV), and by 0.5 at most. That met our own marks. It had no case like this one, with such a species on this sort of substrate, so these values' errors may be larger. A transition metal's own line in a compound is less sure: r²SCAN missed 6 measured shifts of Ti, Cr, Fe and Co between gases by 0.45 eV on average, or 18% (HSE06 by 0.30 eV). The scale of Hf is set in a metallic crystal, and carries over to other materials less well. On such scales r²SCAN's binding energies of gases were off from measurements by -0.1 to +0.1 eV for Sn, -1.2 to -0.3 eV for Ti, -1.1 to -0.3 eV for Cr, +0.3 to +0.4 eV for Fe and +0.2 to +0.9 eV for Co (at most 0.3%), and no other element was tested. A distance between such a line and another element's has that error too, and shifts between like compounds should be surer. On the molecules by which we chose the PAW files, r²SCAN's shifts differed on average from those of all-electron PySCF, whose whole core relaxes, by 0.03 eV for O (2%; 8 molecules; 0.05 eV in the final-state part alone), 0.05 eV for C (1%; 10 molecules; 0.03 eV in the final-state part alone), 0.03 eV for F (3%; 8 molecules; 0.01 eV in the final-state part alone) and 0.04 eV for Hf (2%; 3 molecules; 0.25 eV in the final-state part alone). In tests on a few insulators and semiconductors, a line moved by 0.03 eV on average and 0.16 at most with the holes twice as far apart, at the same coverage (21 holes, in PBEsol); by 0.03 eV on average and 0.10 at most with a thicker slab (9 holes, in PBEsol); by 0.01 eV on average and 0.08 at most with a finer k-mesh (15 holes, in PBEsol); by 0.03 eV on average and 0.13 at most with a cutoff of 600 eV and exact projectors (9 holes, in r²SCAN). Between our thin slabs of one compound, the distance of the substrate's own lines from each other varies by up to about 0.4 eV (0.7 in SrTiO₃). No shift of a surface species from a free molecule was checked against measurements, and such a one also has the error of the face's vacuum level. The lines are for this coverage, and include the field of the species in the other cells. In three PBEsol tests outside metals, a quarter of the coverage moved a line by 0.14 to 0.37 eV, or 14 to 27% of the species' change to the vacuum level. A line also depends on its structure: bonds 0.02 Å shorter moved one molecule's Hf 4f by 0.22 eV.", "substrate": {"about": "Its own lines are of a hole on one atom near the clean slab's middle, which is only 5 Å under its outermost atoms, moved by their initial-state shifts to the mean of that element's atoms there.", "binding_energy_eV": {"Hf 4f7/2": {"r²SCAN": 21.33, "HSE06": 21.31, "PBEsol": 20.97}, "O 1s": {"r²SCAN": 535.2, "HSE06": 535.2, "PBEsol": 535.35}}, "standard_deviation_of_those_atoms'_levels_in_r²SCAN_eV": {"Hf": 0.05, "O": 0.21}, "electronic_permittivity_in_the_slab's_middle_in_r²SCAN": 4.5, "change_of_the_vacuum_level_from_the_clean_face's_in_r²SCAN_eV": 0.41}, "lines": [{"line": "O 1s", "atom": "O1", "which_is": "O in CF3COOH, bonded to C, and to Hf of the surface", "atoms_like_it_with_itself": 1, "bond_lengths_ang": {"C": [1.32], "surface Hf": [2.07]}, "height_over_the_clean_face's_outermost_heavy_atom_ang": 0.3, "binding_energy_eV": {"r²SCAN": 536.31, "HSE06": 536.29, "PBEsol": 536.37}, "shifts": [{"from": "the substrate's own line", "eV": {"r²SCAN": 1.11, "HSE06": 1.1, "PBEsol": 1.02}, "initial-state_part_in_r²SCAN_eV": 0.04, "final-state_part_in_r²SCAN_eV": 1.07}, {"from": "free CF3COOH's O bonded to C", "eV": {"r²SCAN": -3.15, "HSE06": -3.2, "PBEsol": -3.11}, "initial-state_part_in_r²SCAN_eV": -1.22, "final-state_part_in_r²SCAN_eV": -1.93}], "in_r²SCAN": {"bader_charge_without_and_with_the_hole_e": [-1.26, -0.72], "species'_gain_of_bader_electrons_with_the_hole": 0.32, "correction_for_the_hole's_images_already_included_eV": 2.5}}, {"line": "C 1s", "atom": "C2", "which_is": "C in CF3COOH, bonded to 2 O and C, and to O of the surface", "atoms_like_it_with_itself": 1, "bond_lengths_ang": {"O": [1.32, 1.45], "C": [1.55], "surface O": [1.42]}, "height_over_the_clean_face's_outermost_heavy_atom_ang": 0.3, "binding_energy_eV": {"r²SCAN": 294.5, "HSE06": 294.71, "PBEsol": 294.37}, "shifts": [{"from": "free CF3COOH's C bonded to 2 O and C", "eV": {"r²SCAN": -1.9, "HSE06": -1.94, "PBEsol": -1.87}, "initial-state_part_in_r²SCAN_eV": 0.2, "final-state_part_in_r²SCAN_eV": -2.1}], "in_r²SCAN": {"bader_charge_without_and_with_the_hole_e": [1.74, 0.54], "species'_gain_of_bader_electrons_with_the_hole": 0.69, "correction_for_the_hole's_images_already_included_eV": 2.55}}, {"line": "F 1s", "atom": "F3", "which_is": "F in CF3COOH, bonded to C", "atoms_like_it_with_itself": 3, "bond_lengths_ang": {"C": [1.34]}, "height_over_the_clean_face's_outermost_heavy_atom_ang": 1.6, "binding_energy_eV": {"r²SCAN": 692.68, "HSE06": 692.69, "PBEsol": 692.65}, "shifts": [{"from": "free CF3COOH's F bonded to C", "eV": {"r²SCAN": -1.89, "HSE06": -1.93, "PBEsol": -1.89}, "initial-state_part_in_r²SCAN_eV": -0.7, "final-state_part_in_r²SCAN_eV": -1.19}], "in_r²SCAN": {"bader_charge_without_and_with_the_hole_e": [-0.66, 0.07], "species'_gain_of_bader_electrons_with_the_hole": 0.15, "range_of_the_like_atoms'_initial-state_shifts_from_this_one_eV": [-0.03, 0.1], "correction_for_the_hole's_images_already_included_eV": 2.79}}, {"line": "O 1s", "atom": "O4", "which_is": "O in CF3COOH, bonded to H and C, and to Hf of the surface", "atoms_like_it_with_itself": 1, "bond_lengths_ang": {"H": [1.01], "C": [1.45], "surface Hf": [2.34]}, "hydrogen_bonds": ["donated to O, 1.64 Å from the H"], "height_over_the_clean_face's_outermost_heavy_atom_ang": 0.4, "binding_energy_eV": {"r²SCAN": 537.63, "HSE06": 537.66, "PBEsol": 537.63}, "shifts": [{"from": "the substrate's own line", "eV": {"r²SCAN": 2.43, "HSE06": 2.47, "PBEsol": 2.28}, "initial-state_part_in_r²SCAN_eV": 1.26, "final-state_part_in_r²SCAN_eV": 1.17}, {"from": "free CF3COOH's O bonded to H and C", "eV": {"r²SCAN": -3.73, "HSE06": -3.72, "PBEsol": -3.69}, "initial-state_part_in_r²SCAN_eV": -1.56, "final-state_part_in_r²SCAN_eV": -2.17}], "in_r²SCAN": {"bader_charge_without_and_with_the_hole_e": [-1.22, -0.75], "species'_gain_of_bader_electrons_with_the_hole": 0.3, "correction_for_the_hole's_images_already_included_eV": 2.52}}, {"line": "C 1s", "atom": "C5", "which_is": "C in CF3COOH, bonded to 3 F and C", "atoms_like_it_with_itself": 1, "bond_lengths_ang": {"F": [1.34, 1.34, 1.34], "C": [1.55]}, "height_over_the_clean_face's_outermost_heavy_atom_ang": 1.6, "binding_energy_eV": {"r²SCAN": 296.84, "HSE06": 297.08, "PBEsol": 296.66}, "shifts": [{"from": "free CF3COOH's C bonded to 3 F and C", "eV": {"r²SCAN": -2.29, "HSE06": -2.3, "PBEsol": -2.26}, "initial-state_part_in_r²SCAN_eV": -0.93, "final-state_part_in_r²SCAN_eV": -1.36}], "in_r²SCAN": {"bader_charge_without_and_with_the_hole_e": [1.86, 0.93], "species'_gain_of_bader_electrons_with_the_hole": 0.23, "correction_for_the_hole's_images_already_included_eV": 2.77}}, {"line": "Hf 4f7/2", "atom": "Hf6", "which_is": "surface Hf bonded to 6 O, and to O of the species", "atoms_like_it_with_itself": 1, "bond_lengths_ang": {"O": [2.05, 2.05, 2.1, 2.17, 2.19, 2.26], "species O": [2.34]}, "height_over_the_clean_face's_outermost_heavy_atom_ang": -1.8, "binding_energy_eV": {"r²SCAN": 21.52, "HSE06": 21.53, "PBEsol": 21.15}, "shifts": [{"from": "the substrate's own line", "eV": {"r²SCAN": 0.2, "HSE06": 0.23, "PBEsol": 0.18}, "initial-state_part_in_r²SCAN_eV": 0.1, "final-state_part_in_r²SCAN_eV": 0.1}], "in_r²SCAN": {"bader_charge_without_and_with_the_hole_e": [2.65, 2.79], "correction_for_the_hole's_images_already_included_eV": 2.28}}, {"line": "O 1s", "atom": "O7", "which_is": "surface O bonded to 2 Hf, and to C of the species", "atoms_like_it_with_itself": 1, "bond_lengths_ang": {"Hf": [2.16, 2.19], "species C": [1.42]}, "height_over_the_clean_face's_outermost_heavy_atom_ang": -0.8, "binding_energy_eV": {"r²SCAN": 536.79, "HSE06": 536.82, "PBEsol": 536.85}, "shifts": [{"from": "the substrate's own line", "eV": {"r²SCAN": 1.59, "HSE06": 1.62, "PBEsol": 1.51}, "initial-state_part_in_r²SCAN_eV": 0.97, "final-state_part_in_r²SCAN_eV": 0.62}], "in_r²SCAN": {"bader_charge_without_and_with_the_hole_e": [-1.27, -0.75], "correction_for_the_hole's_images_already_included_eV": 2.41}}, {"line": "Hf 4f7/2", "atom": "Hf8", "which_is": "surface Hf bonded to 5 O, and to O of the species", "atoms_like_it_with_itself": 1, "bond_lengths_ang": {"O": [2.02, 2.07, 2.1, 2.12, 2.13], "species O": [2.07]}, "height_over_the_clean_face's_outermost_heavy_atom_ang": -1.6, "binding_energy_eV": {"r²SCAN": 21.28, "HSE06": 21.28, "PBEsol": 20.92}, "shifts": [{"from": "the substrate's own line", "eV": {"r²SCAN": -0.05, "HSE06": -0.03, "PBEsol": -0.06}, "initial-state_part_in_r²SCAN_eV": -0.27, "final-state_part_in_r²SCAN_eV": 0.22}], "in_r²SCAN": {"bader_charge_without_and_with_the_hole_e": [2.67, 2.83], "correction_for_the_hole's_images_already_included_eV": 2.31}}], "agreement_of_the_functionals": {"shifts_whose_sign_they_agree_on": 9, "shifts_whose_sign_they_disagree_on": 0, "other_shifts_within_0.1_eV_of_zero_in_one_or_more": 1, "their_mean_span": "0.08 eV, or 4% of the shifts' mean size"}, "clean_face's_top_atoms'_binding_energies_in_r²SCAN_eV": ["O bonded to H and Hf, 0.0 Å deep: 535.96", "Hf bonded to 7 O, 1.9 Å deep: 21.28", "Hf bonded to 7 O, 2.2 Å deep: 21.59", "O bonded to H and 2 Hf, 0.6 Å deep: 536.22", "O bonded to 3 Hf, 1.3 Å deep: 534.75", "O bonded to 3 Hf, 1.2 Å deep: 535.15", "Hf bonded to 6 O, 1.9 Å deep: 21.52", "O bonded to 4 Hf, 2.8 Å deep: 535.51", "O bonded to 3 Hf, 2.0 Å deep: 534.75", "O bonded to 3 Hf, 1.7 Å deep: 535.11", "O bonded to 3 Hf, 3.2 Å deep: 535.19"], "structure": {"about": "In Å, with z along the outward normal. The atoms with lines are numbered, and the rest of the species and the slab's nearest atoms follow.", "cell_ang": [[11.87, 0.0, 0.0], [-4.945, 11.033, 0.0], [0.0, 0.0, 24.0]], "atoms": ["O1 0.00 0.00 0.00", "C2 -0.34 1.27 0.07", "F3 -2.30 0.76 1.28", "O4 0.76 2.20 0.10", "C5 -1.19 1.50 1.34", "Hf6 0.47 2.95 -2.10", "O7 -1.03 1.72 -1.09", "Hf8 0.39 -0.75 -1.90", "F -1.56 2.78 1.50", "F -0.50 1.13 2.42", "H 1.64 1.71 0.15", "O 3.11 1.09 -0.25", "O 1.35 -1.64 -3.43", "O 0.53 2.68 -4.14", "O 2.47 3.41 -2.02", "O 1.42 1.00 -2.28", "O 0.01 4.92 -1.59", "O -0.63 -2.57 -1.65", "O -1.44 -0.39 -2.91", "O 2.14 -1.48 -0.94", "Hf -2.65 1.36 -2.47", "H -1.69 4.60 0.31", "O -1.61 3.28 -2.93", "H 3.85 1.15 0.36", "H -3.20 3.13 -0.49", "H 2.55 -0.77 -0.42", "O -2.42 4.68 -0.31", "O -3.73 2.38 -0.88", "Hf 3.49 1.54 -2.24", "Hf 3.10 -2.42 -2.55", "Hf -2.69 -2.10 -2.18", "Hf -1.25 3.43 -5.01", "Hf -2.06 5.23 -2.21", "H -2.25 -2.64 0.34", "O 1.95 5.84 -3.43"]}, "run_times": ["the ground state of a slab in VASP, in PBEsol and then r²SCAN and then HSE06, with its answer to a field (134 atoms): 4,006 s on 16 vCPUs (AMD EPYC).", "a core hole of a slab in VASP, in PBEsol and then r²SCAN and then HSE06, 8 runs (134 atoms): 2,009 to 3,544 s each on 16 vCPUs (AMD EPYC, Intel Xeon)."]}